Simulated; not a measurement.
{"formula": "Li2In2SiS6", "space_group": "Cc", "property": "refractive index and optical absorption", "method": {"name": "r²SCAN by independent particles, moved to HSE06's gap, without excitons, local fields, phonons or spin–orbit coupling", "program": "dft", "known_error": "In our tests on 54 crystals with direct gaps over 1.2 eV, it missed the refractive index measured below the gap by 3% on average, while Abbe numbers were about a quarter too high, and absorption near the edge was often only half the measured."}, "notes": ["The onsets share the error of HSE06's gap. In our tests on 150 semiconductors to which it gave 1 to 4 eV, HSE06 missed the measured gap by 0.3 eV on average, and was up to about 1 eV too narrow in ionic ones.", "The remaining notes are on the crystal's structure and ground state.", "The gap in r²SCAN is typically 20 to 30% too narrow, by our tests."], "structure": {"cell": {"a": 12.17, "b": 7.077, "c": 12.15, "beta": 110.04}, "sites": [["Li", "4a", 0, 0.101, 0], ["Li", "4a", 0.2082, 0.2937, 0.6599], ["In", "4a", 0.0218, 0.4022, 0.3093], ["In", "4a", 0.344, 0.0694, 0.0046], ["Si", "4a", 0.2741, 0.2322, 0.2483], ["S", "4a", 0.0159, 0.2545, 0.4916], ["S", "4a", 0.2007, 0.2563, 0.0638], ["S", "4a", 0.2065, 0.0142, 0.7998], ["S", "4a", 0.2259, 0.4768, 0.3226], ["S", "4a", 0.3953, 0.2293, 0.6189], ["S", "4a", 0.4587, 0.2428, 0.3046]], "relaxed_in": "r²SCAN", "starting_structure": "a measured one from the Crystallography Open Database"}, "values": {"refractive_index_at_long_wavelengths": 2.2, "electronic_permittivity": 4.82, "refractive_index_at_589_nm": 2.29, "refractive_index_at_589_nm_by_polarisation": {"along b": 2.25, "at 7° from a": 2.29, "nearly perpendicular to the ab plane": 2.31}, "birefringence_at_long_wavelengths": 0.047, "birefringence_at_589_nm": 0.057, "abbe_number": 18, "onset_of_direct_absorption_at_1_per_μm_eV": 3.53, "onset_above_band_gap_eV": 0.27, "onset_of_direct_absorption_at_10_per_μm_eV": 4.27, "direct_absorption_at_589_nm_per_μm": 0, "efficiency_of_an_ideal_solar_cell_0.5_μm_thick_by_direct_absorption_percent": 1.3}, "measured": ["The measured optical gap is 3.61 eV, at an unstated temperature, taken here to be of the form with space group Cc (quoted by Zhou et al., Inorganic Chemistry Frontiers, 2022).", "A measured optical gap includes the effect of vibrations, which usually narrow it, by as much as 1 eV in the widest gaps. The exciton's binding lowers it too, and only some calculations include that. It can lie above a calculated one where the gap is indirect or forbidden, or where it is read from a Tauc plot, which depends on the kind of transition that is assumed."], "ground_state": {"method": "r²SCAN", "program": "dft", "energy_above_hull_meV_per_atom": 0, "magnetic_order": "none"}, "notes_on_the_results": {"notes": ["Every transition is moved up by 0.61 eV, which makes the least direct gap 3.26 eV, as in HSE06. That is also its band gap.", "The transition across r²SCAN's least direct gap, at Γ, is weak: its Kane energy 2|p|²/m is 0.25 eV, as a mean over polarisations. The first transition at that point whose mean Kane energy is 1 eV or more lies 0.25 eV higher.", "The polarisations' onsets lie close together: their spread, from where one reaches 1 per μm to where all do, is 0.04 eV.", "Up to 10 eV, the mean ε₂, smoothed, has a peak of 8.0 at 7.3 eV."]}, "run_times": {"this_property": ["HSE06 single point with band energies (22 atoms, 24 k-points, bands at 2 k-points): 39 s on 32 vCPUs (AMD EPYC).", "r²SCAN single point with independent-particle optics, 2 runs (22 atoms, 32 k-points): 33 s (1 k-point for the optics, 42 empty bands) and 33 min (92 empty bands) on 4 vCPUs (AMD EPYC).", "Together these used 2.6 vCPU-hours."]}}